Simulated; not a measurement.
{"formula": "Ti3CoIr2", "space_group": "Cmmm", "property": "electric field gradients and quadrupole couplings", "method": {"name": "r²SCAN", "program": "dft", "known_error": "These runs use the DFT code's usual PAW data, as the ground state did."}, "notes": ["The gradients are for atoms at rest. Vzz is the tensor's principal value of largest size. A coupling is the size of eQVzz/h, for the isotope's tabulated quadrupole moment Q (Stone, IAEA, INDC(NDS)-0833, 2021). A site's number counts its element's sites in the structure's order.", "Spin–orbit coupling is left out, which can move the gradients at and beside Ir. In our tests it moved some heavy elements' by next to nothing, and Bi's in Bi₂Se₃ by over half.", "The gradients are those of the magnetic state, whose order, uneven filling of the orbitals or slight distortion can give a site a gradient or an asymmetry that the structure's symmetry forbids. Where it makes a site's atoms differ, the largest is given. An NQR line leaves out the hyperfine field of that order, which would split it.", "The remaining notes are on the crystal's structure and ground state.", "r²SCAN puts the magnetic metals Cr, Fe and Co too low in energy beside many of their compounds, so one that has been made can seem unstable, most of all where that element is among its competing phases.", "r²SCAN can give a metal moments that are too large, or that the real one lacks, and can choose the wrong order."], "caution": "Some of these results are doubtful; see the notes after them.", "values": {"sites": {"Ti1": {"Vzz_1e21_V_per_m2": 0.78, "asymmetry": 0.38, "isotope": "49Ti", "quadrupole_coupling_size_MHz": 4.66, "highest_NQR_line_MHz": 0.983}, "Ti2": {"Vzz_1e21_V_per_m2": -0.8, "asymmetry": 0.39, "isotope": "49Ti", "quadrupole_coupling_size_MHz": 4.79, "highest_NQR_line_MHz": 1.01}, "Co": {"Vzz_1e21_V_per_m2": 3.58, "asymmetry": 0.08, "isotope": "59Co", "quadrupole_coupling_size_MHz": 36.4, "highest_NQR_line_MHz": 7.79}, "Ir1": {"Vzz_1e21_V_per_m2": 24.6, "asymmetry": 0.03, "Vzz_axis": "along c", "isotope": "191Ir", "quadrupole_coupling_size_MHz": 485, "highest_NQR_line_MHz": 242}, "Ir2": {"Vzz_1e21_V_per_m2": 4.38, "asymmetry": 0.03, "Vzz_axis": "along c", "isotope": "191Ir", "quadrupole_coupling_size_MHz": 86.4, "highest_NQR_line_MHz": 43.2}, "Ir3": {"Vzz_1e21_V_per_m2": -11.0, "asymmetry": 0.01, "Vzz_axis": "along c", "isotope": "191Ir", "quadrupole_coupling_size_MHz": 217, "highest_NQR_line_MHz": 109}}}, "structure": {"cell": {"a": 4.252, "b": 12.774, "c": 6.364}, "sites": [["Ti", "4k", 0, 0, 0.2434], ["Ti", "8n", 0, 0.331, 0.2392], ["Co", "4i", 0, 0.1667, 0], ["Ir", "2b", 0.5, 0, 0], ["Ir", "2c", 0.5, 0, 0.5], ["Ir", "4j", 0, 0.1661, 0.5]], "relaxed_in": "r²SCAN", "starting_structure": "a calculated one from the Alexandria database"}, "ground_state": {"method": "r²SCAN", "program": "dft", "energy_above_hull_meV_per_atom": 19, "magnetic_order": "antiferromagnetic"}, "notes_on_the_results": {"notes": ["At Ir2, a coarser mesh of k-points changes the gradient by 6%.", "By Löwdin's projections in the DFT code, Ir1's d orbitals hold 7.97 electrons, and dxy + dx²−y² − (dxz + dyz)/2 − dz² is −0.06, with z along the axis of Vzz; Ir2's d orbitals hold 8.03 electrons, and dxy + dx²−y² − (dxz + dyz)/2 − dz² is −0.07, with z along the axis of Vzz; Ir3's d orbitals hold 7.98 electrons, and dxy + dx²−y² − (dxz + dyz)/2 − dz² is −0.01, with z along the axis of Vzz. These counts move charge from anions to cations, so they compare only between sites with like neighbours, and to about 0.03 electron. A positive imbalance makes Vzz more positive, but uneven p orbitals, which aren't counted, often outweigh it.", "The gradient at Ir1, Ir2 and Ir3 is less sure than the known error says.", "At Ti1, Ti2 and Co, a coarser mesh of k-points may change the gradient by up to a quarter, or by 0.04 × 10²¹ V/m² where it is small."]}, "run_times": {"this_property": ["r²SCAN single point with electric field gradients (24 atoms, 576 k-points, spin-polarised): 3.7 min on 16 vCPUs (Intel Xeon).", "r²SCAN single point with electric field gradients on a coarser k-mesh as a check (24 atoms, 288 k-points, spin-polarised): 3.0 min on 16 vCPUs (Intel Xeon).", "r²SCAN single point (24 atoms, 288 k-points, spin-polarised): 3.2 min on 16 vCPUs (Intel Xeon).", "Together these used 2.6 vCPU-hours."]}}